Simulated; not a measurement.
{"material": "amorphous SiO₂/largely crystalline HfO₂ with an oxide layer of 75% Mo and 25% Dy", "family": "dipole layers between amorphous silica and largely crystalline hafnia", "design": {"dopant": "Mo", "codopant": "Dy", "share": 25}, "added_cations_1e14_per_cm2": {"Dy": 1.81, "Mo": 5.44}, "method": "Learned potentials made this structure. NEP89 quenched the two films, and PET-MAD relaxed them, and then, with every mass set to 25 u, melted the middle of the stack at 5000 K, held it at 3200 K for 4.5 ps, cooled it to 1400 K in 9 ps and then to 100 K, and relaxed it. r²SCAN in our DFT code at 500 eV (PAW, Γ point, dipole correction) then relaxed it for up to 12 steps, towards 0.12 eV/Å. Atoms tagged 0 stayed where the potentials put them, and those tagged 2 moved as one body. The undoped stacks' and crystalline oxides' values were calculated beforehand in our DFT code, with the same PAW files. A threshold shift is the vacuum step of a blank, which is the same stack with a layer of HfO₂, less this stack's. The learned potential is poor for open 4f shells, so it melted Y in place of Dy, and only the DFT relaxation tells the two apart. There Dy is trivalent, with its 4f electrons held in the core, so their levels are left out of the gap.", "check_against_measurements": "This method missed its check: for six elements, differences between mean shifts were 0.32 V off, where 0.25 was allowed and predicting no change gives 0.44. That supports a large change's direction, and not its size. The other quantities are unchecked. Measured with Dy alone, in other stacks: about −0.25 V from a 1 nm cap, of which an unknown share reached the interface (Van Elshocht et al., Journal of Vacuum Science and Technology B 27, 209, 2009). No measured shift was compared for Mo.", "limits": "There is no silicon channel, gate metal or fixed charge, and the layer was put at the interface by hand. The potentials have no explicit long-range electrostatics. PET-MAD's energies favour large dipoles more than r²SCAN's do, so it probably exaggerates differences between layers. The slab's free faces can set its gap. The melt's height is fixed by an assumed volume for each oxide, which the added thickness mostly repeats.", "note": "This is one small glass. Its step scatters from glass to glass by 0.6 to 1.2 V, depending on the layer, so only the mean of many is a prediction. A state's shares are as our DFT code divides it among the atoms, and another division would give other shares.", "caution": "Some of these results are doubtful; see the notes after them.", "zero_of_the_shifts": "The blank only adds HfO₂ to HfO₂, which should shift nothing, yet its vacuum step lies 0.26 ± 0.05 V from that of the stack with no layer, for an unknown cause. So the zero of these shifts is unsure by about that much, and those from the blank were mostly more negative than the measured ones. This layer's mean shift is negative from the blank and positive from the stack with no layer, so the calculation doesn't show which way it moves a threshold.", "threshold_shift_of_all_cells_V": {"mean": -0.153, "standard_error": 0.077, "cells": 123, "mean_from_the_stack_with_no_layer": 0.105}, "r2SCAN": {"vacuum_step_hafnia_less_silica_eV": -0.542, "slab_gap_eV": 1.175, "highest_filled_state_shares": {"O": 0.94, "Si": 0.0, "Hf": 0.05, "Dy": 0.0, "Mo": 0.0}, "lowest_empty_state_shares": {"O": 0.4, "Si": 0.02, "Hf": 0.0, "Dy": 0.0, "Mo": 0.57}, "threshold_shift_V": -1.299, "largest_force_left_eV_per_angstrom": 0.109, "dopants": {"Dy": {"effective_coordination_number": 5.1, "oxygen_bond_angstrom": 2.278, "share_of_its_oxygens_on_Si": 0.08, "share_of_its_oxygens_on_Hf": 0.67}, "Mo": {"effective_coordination_number": 4.16, "oxygen_bond_angstrom": 1.801, "share_of_its_oxygens_on_Si": 0.29, "share_of_its_oxygens_on_Hf": 0.29}}, "Si_O_Si_bridges": 44, "oxygens_on_one_Si": 9, "O_O_bonds": 0}, "structure_from_the_learned_potentials": {"cell_angstrom": [10.5, 10.5, 31.0], "elements": "O Si O Si O O Si Si O Si O Si O O O O Si O O O O Si Si O O O Si O O O O O Si O O O O Si O O O O Si O O Si Si Si O O O Si O O Si O O O O O O Si Si O O O O O Si Si Si Si O Hf O O Hf O O O Hf Hf O O O Hf O Hf O Hf O O Hf O O O O Hf O O O O O Hf Hf O O Hf Hf O O Hf Hf O Hf O O Hf O O O O O O O O Hf O Hf O Hf O O O O O O Hf O O O Hf Hf Hf O O O Dy O Mo Mo O O O O O O O O O O O O Dy O O Mo Mo O O O Mo Mo", "tags": "00111000011111000101011110011001010101110110101111110011011000000000001111222222211212111121222212111111212122222222212111122221112212121111211111111111111111111111111111111", "positions_angstrom": [[10.264, 2.8, 5.76], [2.263, 7.018, 7.304], [6.336, 1.132, 13.246], [7.63, 0.585, 12.432], [3.687, 7.68, 11.33], [3.798, 2.827, 8.549], [10.419, 5.594, 7.8], [8.931, 3.667, 6.269], [3.517, 6.931, 6.301], [4.318, 8.882, 12.198], [5.291, 1.77, 10.289], [3.864, 2.499, 10.124], [8.513, 4.246, 11.72], [4.872, 9.844, 11.052], [2.628, 7.058, 8.885], [5.298, 7.05, 8.125], [6.586, 6.3, 8.717], [8.045, 9.7, 13.217], [7.691, 7.498, 8.782], [8.834, 6.722, 11.0], [1.378, 5.684, 7.121], [2.85, 0.394, 14.148], [5.608, 1.883, 14.488], [9.007, 2.411, 10.146], [0.481, 0.23, 11.248], [4.754, 1.205, 6.608], [3.985, 2.627, 6.945], [7.264, 0.228, 10.895], [9.414, 9.195, 15.771], [5.816, 10.239, 8.578], [1.142, 0.468, 6.39], [3.33, 9.622, 13.221], [9.658, 3.0, 8.83], [5.525, 8.25, 13.153], [2.437, 2.69, 6.396], [5.209, 5.97, 15.422], [10.167, 6.987, 8.576], [7.745, 5.596, 11.389], [3.815, 3.83, 11.057], [6.265, 1.881, 15.909], [7.506, 3.908, 5.482], [1.218, 8.246, 10.801], [5.833, 0.253, 10.136], [3.308, 9.922, 7.7], [2.141, 4.081, 13.227], [5.055, 7.336, 6.538], [0.433, 9.531, 10.207], [9.054, 7.562, 9.617], [6.592, 5.634, 10.227], [8.786, 1.668, 12.569], [9.401, 9.071, 10.004], [2.912, 4.761, 12.015], [1.452, 8.335, 6.796], [1.031, 9.946, 8.797], [2.396, 7.21, 10.477], [2.669, 1.562, 10.689], [5.306, 8.948, 6.314], [2.039, 5.76, 11.12], [6.935, 5.865, 12.825], [5.923, 6.235, 5.672], [10.247, 4.506, 8.982], [1.723, 9.815, 7.375], [6.281, 4.722, 6.244], [6.855, 5.044, 7.733], [4.933, 3.802, 6.316], [8.547, 2.899, 7.651], [9.44, 5.187, 6.579], [0.447, 2.175, 8.245], [0.943, 2.064, 6.675], [4.836, 10.209, 7.273], [1.4, 1.471, 11.703], [9.386, 2.878, 11.689], [1.93, 3.894, 15.936], [0.647, 9.334, 20.244], [0.677, 6.395, 25.454], [0.672, 8.837, 25.516], [9.427, 2.449, 25.093], [2.423, 6.444, 23.496], [4.173, 6.394, 25.453], [2.424, 1.197, 23.511], [2.423, 7.69, 25.085], [4.187, 4.043, 20.148], [0.636, 6.117, 14.338], [9.423, 9.169, 23.702], [7.922, 9.297, 18.025], [5.926, 2.449, 25.093], [4.229, 0.036, 21.753], [5.874, 1.385, 21.375], [9.034, 5.475, 19.645], [2.422, 6.696, 21.341], [5.921, 6.448, 23.495], [3.882, 4.331, 17.926], [0.676, 5.032, 23.977], [2.424, 3.915, 23.696], [7.675, 8.837, 25.518], [0.674, 3.594, 25.512], [7.762, 2.522, 21.377], [9.424, 7.693, 25.086], [9.691, 6.924, 17.375], [5.681, 7.916, 19.587], [7.678, 5.234, 21.833], [5.843, 2.731, 19.645], [4.15, 2.554, 21.6], [9.53, 6.598, 21.328], [4.174, 10.283, 23.994], [2.287, 10.412, 15.559], [9.427, 6.445, 23.499], [2.352, 0.249, 17.538], [7.675, 10.285, 23.996], [5.926, 3.919, 23.698], [7.676, 1.152, 25.47], [2.425, 2.447, 25.094], [0.674, 10.284, 23.994], [9.428, 3.915, 23.694], [7.678, 5.031, 23.975], [0.678, 1.15, 25.47], [4.172, 8.835, 25.514], [9.479, 1.418, 21.493], [4.176, 1.149, 25.469], [8.554, 3.411, 18.408], [4.218, 5.229, 21.885], [6.016, 0.059, 19.809], [0.52, 2.567, 21.364], [5.925, 9.173, 23.706], [7.678, 3.594, 25.508], [5.925, 1.201, 23.511], [5.924, 7.691, 25.085], [4.181, 7.85, 21.69], [7.739, 9.298, 20.162], [0.711, 0.072, 21.89], [4.174, 5.031, 23.977], [2.423, 9.17, 23.703], [2.506, 3.05, 19.729], [9.425, 1.196, 23.513], [0.644, 7.879, 21.652], [7.672, 6.396, 25.448], [7.541, 7.361, 15.002], [2.278, 1.634, 21.334], [0.711, 5.426, 21.779], [7.588, 0.012, 21.875], [4.174, 3.592, 25.51], [7.561, 4.057, 20.13], [4.128, 9.274, 20.108], [5.837, 6.716, 21.384], [3.4, 5.957, 19.689], [9.379, 0.136, 19.99], [3.584, 1.801, 17.454], [5.534, 1.076, 17.782], [1.784, 1.212, 13.242], [2.095, 3.469, 17.81], [9.0, 5.018, 17.653], [4.079, 1.432, 14.38], [10.015, 3.603, 13.708], [6.162, 9.636, 15.634], [1.115, 1.958, 17.713], [7.352, 5.548, 17.361], [9.49, 8.127, 19.803], [9.758, 4.557, 16.133], [2.371, 8.264, 19.906], [7.608, 7.767, 21.472], [0.86, 4.612, 18.229], [4.086, 5.628, 12.886], [5.619, 3.548, 13.993], [4.991, 6.254, 18.076], [0.517, 2.823, 11.553], [0.57, 9.499, 18.015], [9.506, 8.701, 17.388], [5.534, 5.317, 13.874], [4.073, 9.777, 18.057], [2.28, 0.297, 19.793], [5.96, 5.294, 19.81], [6.888, 8.77, 14.351], [0.774, 4.452, 14.547]]}, "structure_after_r2SCAN": {"cell_angstrom": [10.5, 10.5, 31.0], "elements": "O Si O Si O O Si Si O Si O Si O O O O Si O O O O Si Si O O O Si O O O O O Si O O O O Si O O O O Si O O Si Si Si O O O Si O O Si O O O O O O Si Si O O O O O Si Si Si Si O Hf O O Hf O O O Hf Hf O O O Hf O Hf O Hf O O Hf O O O O Hf O O O O O Hf Hf O O Hf Hf O O Hf Hf O Hf O O Hf O O O O O O O O Hf O Hf O Hf O O O O O O Hf O O O Hf Hf Hf O O O Dy O Mo Mo O O O O O O O O O O O O Dy O O Mo Mo O O O Mo Mo", "tags": "00111000011111000101011110011001010101110110101111110011011000000000001111222222211212111121222212111111212122222222212111122221112212121111211111111111111111111111111111111", "positions_angstrom": [[10.264, 2.8, 5.76], [2.263, 7.018, 7.304], [6.441, 1.193, 13.105], [7.768, 0.651, 12.341], [3.748, 7.691, 11.229], [3.798, 2.827, 8.549], [10.419, 5.594, 7.8], [8.931, 3.667, 6.269], [3.517, 6.931, 6.301], [4.364, 8.886, 12.107], [5.377, 1.789, 10.257], [3.934, 2.48, 10.108], [8.314, 4.16, 11.662], [5.068, 9.821, 11.04], [2.628, 7.058, 8.885], [5.298, 7.05, 8.125], [6.586, 6.3, 8.717], [8.082, 9.719, 13.123], [7.691, 7.498, 8.782], [8.835, 6.66, 10.975], [1.378, 5.684, 7.121], [2.9, 0.402, 14.001], [5.68, 1.92, 14.336], [9.065, 2.464, 10.183], [0.545, 0.208, 11.241], [4.754, 1.205, 6.608], [3.985, 2.627, 6.945], [7.405, 0.297, 10.8], [9.787, 8.968, 15.521], [5.816, 10.239, 8.578], [1.142, 0.468, 6.39], [3.31, 9.67, 13.002], [9.658, 3.0, 8.83], [5.493, 8.251, 13.149], [2.437, 2.69, 6.396], [5.27, 5.994, 15.353], [10.167, 6.987, 8.576], [7.705, 5.572, 11.36], [3.888, 3.843, 10.984], [6.374, 1.971, 15.736], [7.506, 3.908, 5.482], [1.234, 8.228, 10.805], [5.944, 0.286, 10.109], [3.308, 9.922, 7.7], [2.246, 3.971, 13.117], [5.055, 7.336, 6.538], [0.451, 9.512, 10.212], [9.055, 7.544, 9.621], [6.527, 5.678, 10.232], [8.957, 1.672, 12.567], [9.419, 9.041, 10.032], [2.952, 4.733, 11.936], [1.452, 8.335, 6.796], [1.031, 9.946, 8.797], [2.411, 7.205, 10.466], [2.792, 1.492, 10.683], [5.306, 8.948, 6.314], [2.059, 5.755, 11.093], [6.937, 5.933, 12.812], [5.923, 6.235, 5.672], [10.247, 4.506, 8.982], [1.723, 9.815, 7.375], [6.281, 4.722, 6.244], [6.855, 5.044, 7.733], [4.933, 3.802, 6.316], [8.547, 2.899, 7.651], [9.44, 5.187, 6.579], [0.447, 2.175, 8.245], [0.943, 2.064, 6.675], [4.836, 10.209, 7.273], [1.462, 1.473, 11.627], [9.511, 2.991, 11.754], [2.003, 3.572, 15.658], [0.845, 9.078, 19.972], [0.882, 6.134, 25.142], [0.876, 8.576, 25.204], [9.631, 2.188, 24.781], [2.627, 6.183, 23.183], [4.377, 6.133, 25.14], [2.628, 0.936, 23.199], [2.627, 7.429, 24.772], [4.384, 3.795, 19.838], [0.97, 6.015, 14.416], [9.628, 8.908, 23.39], [8.156, 9.028, 17.704], [6.13, 2.188, 24.781], [4.458, -0.214, 21.467], [6.079, 1.142, 21.073], [9.201, 5.242, 19.314], [2.617, 6.458, 21.054], [6.125, 6.187, 23.183], [3.997, 4.118, 17.628], [0.881, 4.771, 23.665], [2.628, 3.654, 23.384], [7.879, 8.576, 25.206], [0.879, 3.333, 25.2], [7.963, 2.269, 21.048], [9.628, 7.432, 24.774], [9.92, 6.636, 17.048], [5.911, 7.692, 19.315], [7.865, 4.977, 21.508], [6.037, 2.504, 19.349], [4.345, 2.3, 21.278], [9.738, 6.341, 21.024], [4.378, 10.022, 23.682], [2.385, 10.301, 15.375], [9.631, 6.184, 23.187], [2.552, 0.02, 17.349], [7.88, 10.024, 23.684], [6.13, 3.658, 23.386], [7.88, 0.891, 25.158], [2.629, 2.186, 24.782], [0.878, 10.023, 23.682], [9.632, 3.654, 23.382], [7.882, 4.77, 23.663], [0.882, 0.889, 25.158], [4.377, 8.574, 25.202], [9.665, 1.155, 21.186], [4.38, 0.888, 25.157], [8.73, 3.165, 18.093], [4.434, 4.97, 21.564], [6.222, -0.175, 19.5], [0.692, 2.328, 21.07], [6.13, 8.912, 23.394], [7.882, 3.333, 25.196], [6.129, 0.94, 23.199], [6.128, 7.43, 24.772], [4.402, 7.597, 21.4], [7.932, 9.031, 19.852], [0.907, -0.162, 21.589], [4.378, 4.77, 23.665], [2.628, 8.909, 23.391], [2.65, 2.864, 19.474], [9.63, 0.935, 23.201], [0.834, 7.637, 21.377], [7.877, 6.136, 25.136], [7.608, 7.487, 14.943], [2.448, 1.412, 21.071], [0.916, 5.178, 21.446], [7.792, -0.248, 21.555], [4.378, 3.331, 25.198], [7.732, 3.806, 19.815], [4.342, 9.029, 19.852], [6.056, 6.457, 21.091], [3.588, 5.738, 19.398], [9.581, -0.13, 19.678], [3.785, 1.565, 17.263], [5.74, 0.8, 17.469], [1.807, 1.273, 13.191], [2.242, 3.229, 17.584], [9.171, 4.781, 17.371], [4.176, 1.386, 14.231], [10.107, 3.808, 13.228], [6.256, 9.788, 15.527], [1.28, 1.713, 17.515], [7.553, 5.332, 17.04], [9.702, 7.861, 19.495], [9.9, 4.25, 15.81], [2.582, 8.033, 19.65], [7.823, 7.514, 21.173], [1.001, 4.392, 17.923], [4.069, 5.669, 12.821], [5.606, 3.576, 13.838], [5.113, 6.08, 17.822], [0.638, 2.819, 11.346], [0.817, 9.208, 17.775], [9.759, 8.427, 17.117], [5.518, 5.338, 13.785], [4.256, 9.494, 17.784], [2.486, 0.066, 19.54], [6.15, 5.063, 19.477], [6.902, 8.84, 14.244], [0.849, 4.34, 14.425]]}, "notes_on_the_results": {"known_limit": "Where our DFT code holds a lanthanide's 4f shell in the core, it uses pslibrary's PAW files with an added f projector. That projector was set by agreement with VASP, so a repeat in VASP isn't wholly independent. "}, "run_times": ["melt and quench of 2 cells with the learned potential PET-MAD, 64 runs (173 atoms): 3,286 to 8,444 s each on 4 vCPUs (AMD EPYC, Intel Xeon).", "r²SCAN relaxation in our DFT code, 126 runs (173 atoms): 131 to 970 s each on 16 vCPUs (AMD EPYC, Intel Xeon).", "HSE06 single point in our DFT code, 4 runs (173 atoms): 811 to 1,374 s each on 16 vCPUs (AMD EPYC, Intel Xeon)."]}